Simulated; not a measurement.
{"formula": "Ge4SeS3", "space_group": "P-1", "property": "doping limits", "method": {"name": "r²SCAN+rVV10 supercells of the charged native defects, at one k-point, corrected for their size, and set against HSE06's band edges, with the energies of some that come near setting a limit from a larger supercell of 144 atoms", "program": "VASP 6.6.1, with our DFT code for the band edges and the permittivity, and pydefect 0.10.1 for the correction", "known_error": "Where two crystals' limits differed by 0.75 eV or more, the one with the lower value had reached the higher measured carrier density in 26 of 26 p-type pairs, mostly against three oxides, and 36 of 47 n-type ones, and in wide gaps the limits can be too hopeful by 0.7 eV or more."}, "notes": ["A limit is the Fermi level at which the first of these native defects costs nothing, and says nothing of whether a dopant dissolves or is shallow.", "The remaining notes are on the crystal's structure and ground state.", "The gap in r²SCAN+rVV10 is typically 20 to 30% too narrow, by our tests."], "values": {"host_band_gap_eV": 1.63, "p_type_limit_above_valence_band_eV": -0.29, "n_type_limit_below_conduction_band_eV": 0.69, "growth_for_these_limits": "the only one that competing phases leave"}, "structure": {"cell": {"a": 5.772, "b": 5.772, "c": 11.264, "alpha": 101.97, "beta": 101.65, "gamma": 101.43}, "sites": [["Ge", "2i", 0.114, 0.2517, 0.117], ["Ge", "2i", 0.2436, 0.624, 0.6295], ["Ge", "2i", 0.2426, 0.8628, 0.3712], ["Ge", "2i", 0.3783, 0.2492, 0.8776], ["Se", "2i", 0.2989, 0.2984, 0.3498], ["S", "2i", 0.194, 0.2135, 0.6569], ["S", "2i", 0.2077, 0.6945, 0.1495], ["S", "2i", 0.2967, 0.8087, 0.8512]], "relaxed_in": "r²SCAN+rVV10", "starting_structure": "an ordered model of a disordered alloy, made by putting other elements into a structure from the Materials Project or the Crystallography Open Database and relaxing it with the learned potential PET-OMat"}, "ground_state": {"method": "r²SCAN+rVV10", "program": "our DFT code", "energy_above_hull_meV_per_atom": 27, "magnetic_order": "none"}, "notes_on_the_results": {"notes": ["The limits are from vacancies of Ge, Se and S; interstitial Ge, Se and S; the antisites S on Ge, Se on Ge, Ge on S and Ge on Se. Of the sites of Ge, only three were calculated. Net charges are in brackets, with any spin. With its electrons paired, each is taken at its usual charges. Unpaired electrons are tried where one of those states has a level for them. A listed state needn't be the defect's stable one anywhere in the gap, and at a high charge may include carriers that the host traps beside it. The supercell has 64 atoms, and its images lie 11.5 Å apart. There, at one mean-value k-point, away from Γ, VASP relaxed 118 defect structures with PBEsol, and then, with r²SCAN+rVV10, each defect's best at each charge that it held. A relaxation stops, often at its first step in the second functional, once it is predicted to gain under 4 meV more in the first or 8 meV in the second, and that gain is counted. One that runs out of steps may have up to 50 meV left. The size correction (after Kumagai and Oba) uses a static permittivity of 17 to 21 by axis.", "Aligned by the mean electrostatic potential, HSE06's valence-band top lies 0.18 eV below r²SCAN+rVV10's, and its conduction-band bottom 0.22 eV above r²SCAN+rVV10's, whose gap is 1.24 eV with the supercell's settings. The chemical potentials are bounded by the crystal's competing phases, calculated in our DFT code with r²SCAN+rVV10 at 0 K. Any lower form of its own formula is ignored. These energies put the crystal 27 meV per atom above its competing phases of other formulas, which is within the functional's error, so it is taken as level with them, which narrows the chemical potentials' range or fixes them.", "With r²SCAN+rVV10, VASP also relaxed the defects that come within 0.2 eV of setting a limit in a larger supercell, of 144 atoms whose images lie 15.3 Å apart, and corrected them likewise. That changed their energies by +0.27 eV for interstitial Ge (4+), +0.02 eV for interstitial Ge (3+, spin 1/2), +0.06 eV for the S vacancy (2+), −0.05 eV for the Se vacancy (2+), +0.03 eV for interstitial Ge (2+) and −0.09 eV for the Ge vacancy (2−). The results include those changes, while the structures and the other defects' energies are the first cell's. The first cell alone gave a p-type limit of −0.23 eV and an n-type limit of 0.64 eV. In our tests, doubling the cell once more moved such defects' pinning levels by 0.03 eV on average, either way, and by 0.16 at most.", "p-type limit: −0.29 eV, counted from the valence-band top into the gap, and so inside the band. Only with the Fermi level there would interstitial Ge (4+) cost nothing. By HSE06's edges that is too near the edge to tell whether p-type doping is hindered. This is with chemical potentials, counted from the elements at 0 K, of 0.00 eV for Ge, −0.48 eV for Se and −0.60 eV for S, in equilibrium with elemental Ge, solid GeS₂ from the Materials Project and solid GeSe from Alexandria. The limit depends on how stable solid GeSe really is, for which only a predicted structure was used.", "In that growth, with the Fermi level at the valence-band top, the formation energies, in the order in which the donors would pin it, are 1.18 eV for interstitial Ge (4+), 1.30 eV for interstitial Ge (3+, spin 1/2), 0.89 eV for the Se vacancy (2+), 0.97 eV for the S vacancy (2+), 1.00 eV for interstitial Ge (2+), 2.08 eV for Se on Ge (2+), 2.39 eV for S on Ge (2+), 1.44 eV for the Se vacancy (+, spin 1/2), 2.31 eV for Se on Ge (+, spin 1/2) and 2.42 eV for S on Ge (+, spin 1/2). Where a defect costs more at a greater charge, by these energies it never takes that charge with the Fermi level in the gap. Interstitial Ge (4+) has 3 S at 2.25 Å and 1 Se at 2.38 Å, and 3 Ge atoms have moved 1.1 to 1.2 Å away from it.", "n-type limit: 0.69 eV, counted from the conduction-band bottom into the gap. With the Fermi level there, the Ge vacancy (2−) costs nothing. This is in the same growth.", "In that growth, with the Fermi level at the conduction-band bottom, the formation energies, in the order in which the acceptors would pin it, are −1.38 eV for the Ge vacancy (2−), −0.17 eV for Ge on Se (2−), −0.15 eV for Ge on S (2−), 0.66 eV for the S vacancy (2−), 0.71 eV for interstitial S (2−), 0.74 eV for the Se vacancy (2−), 1.03 eV for interstitial Se (2−), 0.80 eV for Ge on Se (−, spin 1/2), 0.83 eV for Ge on S (−, spin 1/2), 1.17 eV for the S vacancy (−, spin 1/2), 1.28 eV for the Se vacancy (−, spin 1/2), 1.58 eV for interstitial S (−, spin 1/2) and 2.00 eV for interstitial Se (−, spin 1/2). Around the Ge vacancy (2−), its 2 nearest S (at first 2.42 Å away) move about 0.15 Å outwards, and its nearest Se (at first 2.54 Å away) moves about 0.05 Å inwards.", "A hole or an electron in a wide orbital that is made of a band's own states is taken to move with that band's edge from r²SCAN to HSE06. The formation energies above include that change, which is 0.18 eV for interstitial Ge (3+, spin 1/2), 0.18 eV for S on Ge (+, spin 1/2) and 0.18 eV for Se on Ge (+, spin 1/2)."]}, "run_times": {"this_property": ["Our DFT code, r²SCAN single point, 2 runs (16 atoms): 17 s (32 k-points) and 72 s (120 k-points) on 4 vCPUs (Intel Xeon).", "Our DFT code, r²SCAN single point with band energies (16 atoms, 32 k-points, bands at 139 k-points): 3 s on one H100 GPU.", "Our DFT code, r²SCAN single point with band energies, 3 runs (16 atoms): from 23 s (32 k-points, bands at 15 k-points) to 30 s (64 k-points, bands at 4 k-points) on 4 vCPUs (Intel Xeon), summing to 81 s.", "Our DFT code, HSE06 single point with band energies (16 atoms, 60 k-points, bands at 6 k-points): 4.5 min on 32 vCPUs (AMD EPYC).", "Our DFT code, r²SCAN DFPT Γ-point phonons, permittivity and Born charges with their ground state (16 atoms, 84 k-points, further k-points of its own for the field's response): 2.9 min on 16 vCPUs (AMD EPYC).", "pydefect, finite-size charge corrections, 147 runs: 2 to 3 s each on 4 vCPUs, summing to 5.2 min.", "Its runs, timed or not, include those on the perfect crystal, and any on an element, but not those behind its hull of competing phases."]}}